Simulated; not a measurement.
{"formula": "MnNBr3", "space_group": "C2/m", "property": "effective masses", "method": {"name": "r²SCAN+U+rVV10 without spin–orbit coupling or phonons, as the bare bands' conductivity masses, averaged over each edge's carriers at 300 K", "program": "The DFT code and BoltzTraP2 26.3.1"}, "notes": ["The layers lie in the ab plane.", "A carrier's mass is the harmonic mean over directions.", "The distance to the next band is the least at one k-point, among the states within 0.1 eV of the edge.", "The moments are held in their order, which a real crystal may have lost at 300 K. Another order, even of nearly the same energy, can halve or double a heavy mass.", "Values are capped at 50 mₑ. A heavier mass is only rough, and the interpolation's noise can make it far too light.", "These masses can depend strongly on the U, and with the same U two codes differed by a quarter in one of our tests. Real carriers in such a crystal may hop as small polarons, which are left out.", "Coordinates of k are in the reciprocal axes of the conventional cell.", "The remaining notes are on the crystal's structure and ground state.", "In our tests on five chlorides and bromides, the gap in r²SCAN with a U was up to 1.5 eV too narrow.", "r²SCAN+U+rVV10 can choose the wrong magnetic order, or give one to a crystal that really has none."], "caution": "Some of these results are doubtful; see the notes after them.", "structure": {"cell": {"a": 6.75, "b": 10.751, "c": 8.816, "beta": 90.95}, "sites": [["Mn", "4g", 0, 0.1701, 0], ["N", "4i", 0.4192, 0, 0.5039], ["Br", "4i", 0.1265, 0, 0.1692], ["Br", "8j", 0.1534, 0.3244, 0.1672]], "relaxed_in": "r²SCAN+U+rVV10 (U = 1.7 eV on Mn)", "starting_structure": "a calculated one from the Alexandria database"}, "values": {"electron_mass_mₑ": 5.3, "electron_masses_by_direction_mₑ": {"along b": 1.8, "at 5° from the normal to the bc plane": "over 50", "at 5° from c": "over 50"}, "electron_mass_within_layers_mₑ": 3.5, "electron_density_of_states_mass_mₑ": 16, "effective_density_of_conduction_states_at_300_K_per_cm3": 1.6e+21, "conduction_bottom_at": "near k = (0, 0.55, 0.5)", "distance_to_the_next_conduction_band_of_its_spin_eV": 2.59, "hole_mass_mₑ": 4.5, "hole_masses_by_direction_mₑ": {"along a": 1.8, "along b": 11, "along c": "over 50"}, "hole_mass_within_layers_mₑ": 3.0, "hole_density_of_states_mass_mₑ": 9.4, "effective_density_of_valence_states_at_300_K_per_cm3": 7.3e+20, "valence_top_at": "near k = (0.24, 0.99, −0.38)", "distance_to_the_next_valence_band_of_its_spin_eV": 0.13}, "ground_state": {"method": "r²SCAN+U+rVV10", "program": "dft", "energy_above_hull_meV_per_atom": 77, "magnetic_order": "antiferromagnetic"}, "notes_on_the_results": {"notes": ["Electrons, whose edge lies at a point near k = (0, 0.55, 0.5): 1.80 mₑ along b, 170 at 5° from the normal to the bc plane and 410 at 5° from c, with a harmonic mean of 5.31. Within the layers the mass runs from 1.80 mₑ along b to 170 along a, with a harmonic mean of 3.55, or 3.47 with the heavier counted as 50. Their density-of-states mass, with all bands and valleys, is 16.0 mₑ. At the edge's own wavevector, the next band of its spin lies 2.74 eV higher. Among the states within 0.1 eV of the edge, that vertical distance falls to about 2.59 eV.", "Holes, whose edge lies at a point near k = (0.24, 0.99, −0.38): 1.76 mₑ along a, 10.6 along b and 450 along c, with a harmonic mean of 4.50. Within the layers the mass runs from 1.76 mₑ along a to 10.6 along b, with a harmonic mean of 3.01. Their density-of-states mass, with all bands and valleys, is 9.45 mₑ. At the edge's own wavevector, the next band of its spin lies 0.42 eV lower. Among the states within 0.1 eV of the edge, that vertical distance falls to about 0.13 eV.", "The gap of these bands, 0.73 eV, is well under HSE06's, 1.54, but HSE06 can overstate the gaps of such compounds, so either may be the nearer.", "The remaining notes are on the crystal's structure and ground state.", "The crystal's relaxation began in space group P-1 with 10 atoms in the primitive cell, and ended within 0.03 Å of the higher symmetry of space group C2/m."], "on_the_method": {"known_error": "We have no test on magnets or on bands as narrow as its electrons' and holes', whose masses depend strongly on the functional and the U, and whose real carriers often hop as small polarons."}}, "run_times": {"this_property": ["r²SCAN+U+rVV10 single point with band energies, 6 runs (10 atoms, 144 k-points, spin-polarised): from 17 s (bands at 2 k-points) to 96 s (bands at 320 k-points) on 16 vCPUs, summing to 4.3 min.", "BoltzTraP2, band interpolation and Boltzmann transport (10 atoms, 10 bands, 599 irreducible k-points): 8 s on 4 vCPUs (AMD EPYC).", "Together these used 69 vCPU-minutes."]}}